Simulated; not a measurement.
{"material": "Zn0.67Mg0.33O with Al on 8.33% of the cation sites and compensating vacancies on 4.17% of the cation sites, stress-free", "wanted": "its permittivity, stiffness and piezoelectric constants", "series": ["Zn0.67Mg0.33O with 2n Al on cation sites and n cation vacancies, in a cell of 48 formula units, stress-free: the number n changes", "Zn0.67Mg0.33O with 4 X on cation sites and 2 cation vacancies, in a cell of 48 formula units, stress-free: the element X changes"], "method": "Plane-wave PAW DFT in our DFT code, at 0 K, in a neutral periodic cell of 48 formula units, Zn26Mg16Al4O48, with a smooth cutoff centred at 570 eV (510 in HSE06). Structures were searched with the learned potential PET-MAD, and relaxed on the forces of r²SCAN+rVV10. The cations are in one fixed quasi-random arrangement. Vacancies and guest anions are on the lowest sites that a search of the stress-free phase found. The cell's a and c are relaxed, and it keeps its hexagonal shape. Values in r²SCAN, PBEsol, LDA and HSE06 are each relaxed again in that functional, on its own lattice. Gaps are between the last filled and the first empty level on four k-points that include Γ, after a search for lower electronic states. Optical permittivities and Born charges are by perturbation theory, on k-points that our DFT code refines. The ions' harmonic response, the stiffness and the Berry phases are by finite differences on a shifted 2×2×2 k-mesh, and in HSE06 on those four points.", "definitions": "Permittivities are relative and at fixed strain, stiffnesses are at fixed field, and piezoelectric constants are the proper ones. All are those of one domain, with no part from moving walls, hopping defects or a change of phase. Axis 3 is c, from a cation to the anion that it bonds along c, and the tensors are averaged about it. d33f = e33/C33 and e31f = e31 − e33·C13/C33 are a clamped film's, kt² = e33²/(e33² + ε₀·ε33·C33), and the sound speed is the longitudinal one at open circuit. The effective polar frequency is that at which one vibration with all the Born charges' strength would give the ions' part of the permittivity. The shifts are means along axis 3, for a field or a strain along it, and linearity is tested only there. Coordinations are Hoppe's effective ones.", "known_errors": ["Mean errors of r²SCAN+rVV10 against measurements at room temperature, with marks that were set beforehand: undoped wurtzites' stiffness, 5% on 15 values (mark 10%); undoped wurtzites' piezoelectric constants, 17% on 6 values (mark 20%); undoped wurtzites' static permittivity, 8% on 5 values (mark 15%); d33 in wurtzite alloys other than AlScN, 57% on 4 values (mark 30%), which misses; their gain in d33, 37% on 6 changes with doping (mark 50%); wurtzites' optical permittivity, 12% on 11 values (mark 10%) and 37% on 5 changes with doping (mark 50%), which misses.", "For ZnO and its alloys alone, the sizes were off by these amounts: static permittivity +12 to +18% (2 values); constants e +9 to +43% (3 values); constants d +71 to +122% (2 values); stiffness −19 to +14% (5 values); optical permittivity +13 to +20% (7 values).", "Most alloys' measured values are films' or resonators', and laboratories differ by up to about half, so that error may not all be the method's. Strained films, GaN's piezoelectric constants and hosts other than AlN, GaN and ZnO weren't checked against measurements.", "Against denser k-meshes, in three alloys, the semilocal permittivities, stiffnesses and e33 moved by 0.2% at most, and the shears' e by under 2%.", "In 8 polar cells VASP, along our DFT code's patterns of shifts, differed on average by 12.6% in the ions' part of ε33, 1.2% in e33 and 0.3% in C33.", "In 12 nitride alloys, the standard deviation between two or three quasi-random arrangements was 0 to 8% in e33, 1 to 12% in d33f and 0 to 5% in ε33."], "phases": {"wurtzite": {"static_permittivity_33": {"r²SCAN+rVV10": 8.81, "r²SCAN": 8.78, "PBEsol": 9.48, "LDA": 9.05, "HSE06": 8.49}, "static_permittivity_11": {"r²SCAN+rVV10": 7.21, "r²SCAN": 7.27, "PBEsol": 7.87, "LDA": 7.49, "HSE06": 7.03}, "optical_permittivity_33": {"r²SCAN+rVV10": 3.54, "r²SCAN": 3.52, "PBEsol": 3.94, "LDA": 3.86, "HSE06": 3.26}, "optical_permittivity_11": {"r²SCAN+rVV10": 3.47, "r²SCAN": 3.45, "PBEsol": 3.85, "LDA": 3.78, "HSE06": 3.2}, "e33_C_per_m2": {"r²SCAN+rVV10": 1.77, "r²SCAN": 1.64, "PBEsol": 1.66, "LDA": 1.78, "HSE06": 1.52}, "e31_C_per_m2": {"r²SCAN+rVV10": -0.63, "r²SCAN": -0.6, "PBEsol": -0.61, "LDA": -0.64, "HSE06": -0.56}, "e15_C_per_m2": {"r²SCAN+rVV10": -0.45, "r²SCAN": -0.44, "PBEsol": -0.44, "LDA": -0.47, "HSE06": -0.41}, "d33_pm_per_V": {"r²SCAN+rVV10": 26.1, "r²SCAN": 21.6, "PBEsol": 23.5, "LDA": 25.4, "HSE06": 17.9}, "d31_pm_per_V": {"r²SCAN+rVV10": -10.5, "r²SCAN": -8.8, "PBEsol": -9.6, "LDA": -10.3, "HSE06": -7.3}, "d15_pm_per_V": {"r²SCAN+rVV10": -10.9, "r²SCAN": -10.2, "PBEsol": -11.3, "LDA": -11.5, "HSE06": -8.9}, "d33f_pm_per_V": {"r²SCAN+rVV10": 11.85, "r²SCAN": 10.56, "PBEsol": 11.22, "LDA": 11.48, "HSE06": 9.48}, "e31f_C_per_m2": {"r²SCAN+rVV10": -1.84, "r²SCAN": -1.63, "PBEsol": -1.67, "LDA": -1.84, "HSE06": -1.44}, "thickness_coupling_kt2_percent": {"r²SCAN+rVV10": 21.2, "r²SCAN": 18.2, "PBEsol": 18.1, "LDA": 20.3, "HSE06": 16.1}, "C33_GPa": {"r²SCAN+rVV10": 150, "r²SCAN": 156, "PBEsol": 148, "LDA": 155, "HSE06": 160}, "C11_GPa": {"r²SCAN+rVV10": 199, "r²SCAN": 198, "PBEsol": 188, "LDA": 202, "HSE06": 200}, "C12_GPa": {"r²SCAN+rVV10": 115, "r²SCAN": 111, "PBEsol": 106, "LDA": 118, "HSE06": 106}, "C13_GPa": {"r²SCAN+rVV10": 102, "r²SCAN": 98, "PBEsol": 94, "LDA": 105, "HSE06": 93}, "C44_GPa": {"r²SCAN+rVV10": 42, "r²SCAN": 43, "PBEsol": 39, "LDA": 40, "HSE06": 46}, "sound_speed_along_c_km_per_s": {"r²SCAN+rVV10": 6.52, "r²SCAN": 6.55, "PBEsol": 6.38, "LDA": 6.52, "HSE06": 6.59}, "gap_eV": {"r²SCAN+rVV10": 1.69, "r²SCAN": 1.69, "PBEsol": 1.11, "LDA": 1.25, "HSE06": 2.79}, "lattice_constants_A": {"r²SCAN+rVV10": [3.23, 5.079], "r²SCAN": [3.236, 5.103], "PBEsol": [3.236, 5.106], "LDA": [3.198, 5.04], "HSE06": [3.242, 5.118]}, "what_explains_them_in_r²SCAN+rVV10": {"c_over_a": 1.572, "mean_u": 0.3944, "least_and_most_buckling_of_a_column_A": [-0.11, 0.69], "volume_per_cation_site_A3": 22.94, "density_g_per_cm3": 4.471, "by_element": {"Zn": {"coordination": 3.9, "bond_A": 1.966, "bader_charge_e": 1.28, "born_charge_11_33_e": [1.98, 2.04], "shift_against_O_pm_per_MV_per_cm": 0.36, "shift_against_O_pm_per_percent_of_strain": 1.41}, "Mg": {"coordination": 3.9, "bond_A": 1.961, "bader_charge_e": 1.74, "born_charge_11_33_e": [1.9, 1.98], "shift_against_O_pm_per_MV_per_cm": 0.34, "shift_against_O_pm_per_percent_of_strain": 1.83}, "Al": {"coordination": 4.0, "bond_A": 1.788, "bader_charge_e": 2.57, "born_charge_11_33_e": [2.67, 2.69], "shift_against_O_pm_per_MV_per_cm": 0.23, "shift_against_O_pm_per_percent_of_strain": 1.28}, "O": {"coordination": 3.7, "bond_A": 1.94, "bader_charge_e": -1.48, "born_charge_11_33_e": [-1.93, -1.99]}}, "largest_shear_stress_that_the_held_shape_leaves_GPa": 0.2, "vacancies'_and_guest_anions'_sites": [{"what": "cation vacancy", "bonded_sites": ["O", "O", "O", "O"], "nearest_dopant_A": 3.2, "nearest_vacancy_A": 3.2}, {"what": "cation vacancy", "bonded_sites": ["O", "O", "O", "O"], "nearest_dopant_A": 3.2, "nearest_vacancy_A": 3.2}], "effective_polar_frequency_11_33_per_cm": [443, 384], "ions'_part_of_the_permittivity_33": {"linear": 5.26, "between fields of ±1 MV/cm": 5.27}, "with_the_ions_clamped": {"e33_C_per_m2": -0.38, "C33_GPa": 292}, "ions'_part_of_e33_C_per_m2": {"linear": 2.15, "between strains of ±0.5%": 2.15}}}}, "changes": {"from": "ZnO with Mg on 33.3% of the cation sites, stress-free", "the wurtzite phase's static permittivity along c": {"r²SCAN+rVV10": 0.59, "r²SCAN": 0.46, "PBEsol": 0.46, "LDA": 0.56, "HSE06": 0.43, "methods_agree_on_the_sign": "yes"}, "the wurtzite phase's e33, in C/m²": {"r²SCAN+rVV10": 0.32, "r²SCAN": 0.25, "PBEsol": 0.28, "LDA": 0.33, "HSE06": 0.21, "methods_agree_on_the_sign": "yes"}, "the wurtzite phase's d33 with its plane clamped, in pm/V": {"r²SCAN+rVV10": 4.5, "r²SCAN": 3.52, "PBEsol": 3.96, "LDA": 4.46, "HSE06": 2.83, "methods_agree_on_the_sign": "yes"}, "the wurtzite phase's thickness coupling kt², in %": {"r²SCAN+rVV10": 8.4, "r²SCAN": 6.5, "PBEsol": 6.9, "LDA": 8.4, "HSE06": 5.2, "methods_agree_on_the_sign": "yes"}, "the wurtzite phase's C33, in GPa": {"r²SCAN+rVV10": -47, "r²SCAN": -41, "PBEsol": -42, "LDA": -51, "HSE06": -38, "methods_agree_on_the_sign": "yes"}}, "r²SCAN+rVV10_structure_of_the_wurtzite_phase": {"cell_A": [[9.689, 0.0, 0.0], [0.0, 11.188, 0.0], [0.0, 0.0, 10.157]], "fractional_positions": {"Zn": "0.9982 0.0018 0.9989; 0.1689 0.2492 0.0014; 0.0008 0.1664 0.2510; 0.0029 0.9945 0.5035; 0.1643 0.2566 0.4991; 0.9950 0.1757 0.7520; 0.1649 0.9167 0.2545; 0.9996 0.6578 0.7502; 0.1654 0.9152 0.7536; 0.3320 0.1711 0.2579; 0.4993 0.4184 0.2686; 0.5014 0.2522 0.5034; 0.3373 0.4993 0.0035; 0.4998 0.7496 0.9993; 0.5002 0.9170 0.2553; 0.5031 0.7426 0.5019; 0.5017 0.9148 0.7510; 0.8303 0.2561 0.0122; 0.6634 0.1657 0.2503; 0.6649 0.9931 0.5050; 0.8325 0.2361 0.4849; 0.6742 0.1752 0.7524; 0.8333 0.9137 0.2557; 0.8321 0.7416 0.5008; 0.6720 0.6588 0.7435; 0.8365 0.9177 0.7503", "Mg": "0.1608 0.4212 0.2625; 0.9955 0.4976 0.9991; 0.1639 0.7499 0.0000; 0.1616 0.7460 0.5021; 0.3337 0.0024 0.0021; 0.5016 0.2553 0.9986; 0.3327 0.9978 0.5036; 0.3337 0.1679 0.7490; 0.5144 0.4217 0.7362; 0.3321 0.6668 0.2538; 0.3309 0.4985 0.5031; 0.3316 0.6654 0.7529; 0.6689 0.0009 0.9982; 0.8292 0.4268 0.2800; 0.8347 0.7467 0.9953; 0.6645 0.6684 0.2519", "Al": "0.1629 0.4174 0.7496; 0.9981 0.6685 0.2531; 0.8415 0.4256 0.6421; 0.6669 0.4984 0.0066", "O": "0.9986 0.9988 0.1934; 0.1645 0.2560 0.1931; 0.0066 0.1595 0.4453; 0.1722 0.4158 0.4478; 0.0023 0.0071 0.6990; 0.1679 0.2640 0.7035; 0.9960 0.1716 0.9467; 0.1672 0.4186 0.9291; 0.9970 0.5158 0.1992; 0.1534 0.7419 0.1954; 0.9990 0.6831 0.4224; 0.1697 0.9127 0.4467; 0.0010 0.4842 0.7118; 0.1645 0.7469 0.6957; 0.0013 0.6637 0.9446; 0.1674 0.9169 0.9481; 0.3314 0.0015 0.1958; 0.4983 0.2533 0.1918; 0.3316 0.1637 0.4519; 0.4949 0.4152 0.4558; 0.3327 0.9998 0.6972; 0.5013 0.2518 0.7020; 0.3359 0.1691 0.9424; 0.5150 0.4265 0.9422; 0.3298 0.5001 0.1946; 0.4967 0.7504 0.1926; 0.3298 0.6658 0.4471; 0.4967 0.9140 0.4484; 0.3198 0.4933 0.7034; 0.5022 0.7440 0.7011; 0.3308 0.6665 0.9451; 0.5007 0.9169 0.9458; 0.6684 0.9972 0.1916; 0.8330 0.2579 0.2101; 0.6607 0.1584 0.4440; 0.8398 0.4079 0.4698; 0.6689 0.0041 0.7004; 0.8361 0.2657 0.6879; 0.6685 0.1688 0.9477; 0.8200 0.4239 0.9731; 0.6624 0.5020 0.1848; 0.8454 0.7414 0.1908; 0.6672 0.6767 0.4372; 0.8343 0.9163 0.4479; 0.6939 0.4933 0.7093; 0.8376 0.7492 0.6981; 0.6675 0.6521 0.9537; 0.8329 0.9134 0.9451"}}, "run_times": ["one phase's search with PET-MAD, and its r²SCAN+rVV10 relaxations in our DFT code, 2 runs (94 atoms): 422 to 1,947 s each on 8 vCPUs (Intel Xeon).", "r²SCAN+rVV10 relaxations and responses to fields and strains, for 1 phase, in our DFT code (94 atoms): 8,599 s on 16 vCPUs (Intel Xeon).", "the phases relaxed again in r²SCAN, in our DFT code, with steps from PET-MAD (94 atoms): 52 s on 8 vCPUs (Intel Xeon).", "r²SCAN relaxations and responses to fields and strains, for 1 phase, in our DFT code (94 atoms): 7,281 s on 16 vCPUs (Intel Xeon).", "the phases relaxed again in PBEsol, in our DFT code, with steps from PET-MAD (94 atoms): 82 s on 8 vCPUs (Intel Xeon).", "PBEsol relaxations and responses to fields and strains, for 1 phase, in our DFT code (94 atoms): 4,689 s on 16 vCPUs (Intel Xeon).", "the phases relaxed again in LDA, in our DFT code, with steps from PET-MAD (94 atoms): 36 s on 8 vCPUs (AMD EPYC).", "LDA relaxations and responses to fields and strains, for 1 phase, in our DFT code (94 atoms): 3,653 s on 16 vCPUs (AMD EPYC 9755).", "HSE06 relaxations and responses to fields and strains, for 1 phase, in our DFT code (94 atoms): 9,332 s on 16 vCPUs (AMD EPYC)."]}